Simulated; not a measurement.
{"formula": "Ra2HgSn", "space_group": "Fm-3m", "property": "spin–orbit splittings at the band edges", "method": {"name": "r²SCAN with spin–orbit coupling", "program": "dft", "known_error": "In our tests on 11 semiconductors with no atom heavier than tellurium, r²SCAN's split-off energies were typically 5% under the measured ones (in Carrier and Wei, arXiv:cond-mat/0403409), while its gaps are usually too narrow, and its spin splittings have had only one test against measurement (Sakano et al., arXiv:1205.3005)."}, "notes": ["The bands, and so the gap, were made self-consistent with spin–orbit coupling, with no atom moved.", "The crystal has an inversion, which with time reversal keeps every level twofold, so no band's spins are split.", "Coordinates of k are in the reciprocal axes of the conventional cell.", "The remaining notes are on the crystal's structure and ground state.", "Nearly all the compounds of Ra from which the hull is built are copies of like elements' compounds, so a missing competing phase is likelier than usual."], "caution": "The crystal's structure or ground state is in some doubt; see the notes after the results.", "values": {"r²SCAN_gap_without_the_coupling_eV": 0.26, "r²SCAN_gap_with_the_coupling_eV": 0.23, "valence_top_at": "W", "conduction_bottom_at": "near k = (0.42, 0, 0)", "valence_spin_splitting_meV": 0, "valence_spin_splitting_coefficient_α_eV_Å": 0, "conduction_spin_splitting_meV": 0, "conduction_spin_splitting_coefficient_α_eV_Å": 0}, "structure": {"cell": {"a": 8.677}, "sites": [["Ra", "8c", 0.25, 0.25, 0.25], ["Hg", "4a", 0, 0, 0], ["Sn", "4b", 0.5, 0.5, 0.5]], "relaxed_in": "r²SCAN", "starting_structure": "a guess, made by putting other elements into another crystal's structure, with its cell estimated from like compounds, by learned potentials and a fit to DFT's volumes"}, "ground_state": {"method": "r²SCAN", "program": "dft", "energy_above_hull_meV_per_atom": 0, "magnetic_order": "none"}, "notes_on_the_results": {"notes": ["Without the coupling, neither edge is a threefold level that lies clear of the other bands, so no split-off energy is given.", "The remaining notes are on the crystal's structure and ground state.", "In r²SCAN, a gap as narrow as this crystal's is often half the real one, or less."]}, "run_times": {"this_property": ["r²SCAN+SOC single point with band energies (4 atoms, 5×5×5 k-mesh, with a search for the band edges over many further k-points): 42 s on 16 vCPUs (Intel Xeon)."]}}